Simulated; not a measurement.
{"property": "adsorption energy", "adsorbate": "OH", "adsorbate_name": "hydroxyl radical", "adsorbate_formula": "HO", "surface": "bare RuAl(110)", "series": ["Adsorption of OHx on bare RuAl(110), changing the number of H", "Adsorption of the radicals CH3, NH2, OH and F on bare RuAl(110), changing the element", "Adsorption of OH on bare silicides and aluminides, changing the compound"], "definition": "The energy of the slab with one adsorbate, less those of the relaxed clean slab and the free adsorbate, so that a negative one means binding. It has no zero-point, thermal or spin–orbit term.", "method": "Plane-wave PAW DFT, with a dipole correction and Gaussian smearing of 0.2 eV, extrapolated to none. r²SCAN+rVV10 relaxed the slabs at a cutoff of 570 eV with a shifted 2×2 mesh, and their energies are single points with a Γ-centred 3×3 mesh. rev-vdW-DF2, vdW-DF2 and RPBE each relaxed the lowest structure and its references again, with no search of its own (so a looser form may be lower in it) and with the slab scaled to its own lattice, at 510 eV (570 for vdW-DF2). The free adsorbate is in a box, at Γ with 0.01 eV of smearing. The DFT code's cutoffs are the middle of a smooth edge, and its single points have its search for lower electronic states. The slab's runs have no spin, though r²SCAN+rVV10 would lower the clean one's free energy at this smearing by 0.04 eV by making it magnetic, which is probably an artefact.", "slab": "The slab was cut from the bulk crystal, with 4 atomic layers. The lowest 2 are held at the bulk's places. Its cell has 32 Ru and 32 Al, and one adsorbate on one side, which is 1.00 per nm².", "search": "The learned potential PET-MAD with D3 and another learned potential proposed poses from 208 starts and 24 further moves. DFT took a few steps in 9 trials, and went on to relax 3. The search was for the whole molecule, and didn't look for its reactions, whose products may lie much lower. Starts were put in contact, so a barrier may lie between the gas and a structure here.", "known_errors": "Against 21 measured energies of atoms, CH₃, CO and NO on late transition metals, most at a higher coverage than ours, r²SCAN+rVV10 failed our check. It missed them by 0.55 eV on average (23% of their mean), always binding too strongly, and changes between like cases by 0.14 eV (38%). The other methods' errors in the energies were 20% in rev-vdW-DF2, 8% in vdW-DF2 and 8% in RPBE. For CO and NO alone r²SCAN+rVV10's error was 51%, and it put CO on another site on 4 of 5 metals where it is measured on top. Against the RPA on its own structures, on Cu, Ru, Mo and TiN, r²SCAN+rVV10 bound molecules more strongly by 0.42 eV on average (44%, in 38 cases), and atoms and radicals by 0.45 eV (12%, in 17). rev-vdW-DF2 did so by 21% and 13%. In 70 random cases, two searches that were at least as thorough as this one differed by over 0.05 eV in five (by up to 1.2 eV, or about 50%), and in a sixth only one of them found a minimum with the molecule whole. So a lower structure is missed in a few per cent or more. In 25 cases, 1.3 to 2 times the area moved the energy by 0.02 eV on average (1%), and 0.19 at most. On ten metallic faces two more held layers moved CO's and O's energies by 0.06 eV on average (2%), and by 0.13 at most.", "adsorption_energy_eV": {"r²SCAN+rVV10": -3.8, "rev-vdW-DF2": -3.83, "vdW-DF2": -3.53, "RPBE": -3.18}, "agreement": "The 4 functionals agree on the sign. They span 0.65 eV, or 17% of r²SCAN+rVV10's value.", "in_r²SCAN+rVV10": {"geometry": {"about": "A bond here is a distance within 0.4 Å of the sum of two covalent radii, or 0.3 Å with H.", "binding": "Its O is bonded to 1 Al and 2 Ru of the surface, in a hollow with no atom of the next layer beneath it.", "bonds_to_the_surface": {"adsorbate O to surface Al": {"ang": [1.83], "bond_index_ICOBI": [0.49]}, "adsorbate O to surface Ru": {"ang": [2.23, 2.23], "bond_index_ICOBI": [0.21, 0.2]}}, "height_of_its_lowest_O_over_the_outermost_Al_and_Ru_ang": 1.33, "its_most_changed_bonds_free_and_adsorbed_ang": {"O–H": [[0.973, 0.962]]}, "largest_move_in_the_slab_but_for_H_ang": {"Al": 0.24}, "shortest_distance_to_its_periodic_images_ang": 10.3}, "parts_of_the_energy_eV": {"straining_the_slab": 0.21, "straining_the_adsorbate": 0.01, "joining_the_two_in_those_shapes": -4.02}, "rVV10's_term_within_the_whole_eV": -0.13, "bader_charges_e": {"net_on_the_adsorbate's_atoms": -0.75, "at_its_closest_bonds_before_and_after": {"surface Al": [1.72, 2.1], "adsorbate O": [-0.56, -1.37], "surface Ru": [-1.84, -1.47]}}, "dipole_of_the_free_adsorbate_debye": 1.64, "work_function_clean_and_covered_eV": [4.82, 4.43], "d_band_centre_of_the_clean_site_from_the_fermi_level_eV": {"Ru": -0.92}, "moments_muB": {"free_adsorbate": 1.0, "clean_slab": 0.0, "slab_with_the_adsorbate": 0.0, "of_which_on_the_adsorbate_by_hirshfeld": 0.0}, "vibrations": {"about": "Harmonic and unscaled. The slab is fixed but for atoms bonded to the adsorbate (unless 6.5 or more times as heavy as their partner), so some modes are partly the slab's. The zero-point change is with all of it fixed. The adsorbed list has only modes with over 12% of their kinetic energy on the adsorbate. Modes against the surface are rough, and those under 100 cm⁻¹ aren't listed.", "free_per_cm": [3716], "adsorbed_per_cm": [3798, 602, 586, 505, 295, 246, 207, 147, 139], "change_of_zero_point_energy_on_adsorption_eV": 0.13}, "other_relaxed_structures": [{"binding": "Its O is bonded to 2 Al of the surface.", "closest_bonds": ["adsorbate O to surface Al, 1.96 Å", "adsorbate O to surface Al, 1.96 Å"], "energy_from_the_same_zero_eV": -3.79}], "structure": {"about": "In Å, from the slab's nearest atom, with z along the outward normal.", "cell_ang": [[11.907, 0.0, 0.0], [-5.954, 8.42, 0.0], [0.0, 0.0, 23.0]], "adsorbate": ["O -0.01 1.28 1.30", "H -0.01 1.21 2.26"], "nearest_atoms_of_the_slab": ["Al 0.00 0.00 0.00", "Ru -1.45 2.38 0.02", "Ru 1.44 2.39 0.02", "Al -2.97 0.23 -0.04", "Al 2.96 0.25 -0.04", "Al -0.01 4.53 -0.07", "Al 0.00 2.36 -2.11", "Ru -1.54 -1.96 -0.03", "Ru 1.54 -1.95 -0.03", "Ru -1.48 0.24 -2.09", "Ru 1.47 0.24 -2.09"]}}, "as_the_other_functionals_relaxed_it": {"rev-vdW-DF2": {"lattice_longer_by_percent": 0.5, "bond_from_its_O_to_Al_ang": 1.84}, "vdW-DF2": {"lattice_longer_by_percent": 2.7, "bond_from_its_O_to_Al_ang": 1.84}, "RPBE": {"lattice_longer_by_percent": 1.5, "bond_from_its_O_to_Al_ang": 1.85}}, "orbital_levels_from_the_vacuum_eV": {"about": "An empty level within 1.2 eV of the vacuum is left out.", "r²SCAN+rVV10": {"free_adsorbate": {"highest_filled": -7.69, "lowest_empty": -5.34}}}, "runs_below": "They are those on the slab with its adsorbate, and any that ran out of memory. The references' had like inputs, and are left out with their warnings. The first steps were stopped after six on purpose, which the DFT code can call a failure.", "run_times": ["relaxations with a learned potential, and not DFT (66 atoms): 11 s on one shared H100.", "search for poses with the learned potential PET-MAD-S 1.6.0 and D3 (66 atoms): 258 s on 16 vCPUs (Intel Xeon).", "r²SCAN+rVV10 first steps from several poses in the DFT code, 3 runs (66 atoms): 91 to 664 s each on 8 vCPUs (AMD EPYC).", "r²SCAN+rVV10 relaxation, 2 runs (66 atoms): 86 to 110 s each on 8 vCPUs (AMD EPYC, Intel Xeon).", "r²SCAN+rVV10 forces at displaced structures, for vibrations, in the DFT code, 2 runs (66 atoms): 893 to 2,152 s each on 8 vCPUs (AMD EPYC, Intel Xeon).", "r²SCAN+rVV10 single point, 3 runs (66 atoms): 171 to 1,066 s each on 8 vCPUs (AMD EPYC, Intel Xeon).", "rev-vdW-DF2 relaxation (66 atoms): 64 s on 8 vCPUs (AMD EPYC).", "rev-vdW-DF2 single point (66 atoms): 63 s on 8 vCPUs (AMD EPYC).", "vdW-DF2 relaxation (66 atoms): 82 s on 8 vCPUs (AMD EPYC).", "vdW-DF2 single point (66 atoms): 62 s on 8 vCPUs (AMD EPYC).", "RPBE relaxation (66 atoms): 172 s on 8 vCPUs (Intel Xeon).", "RPBE single point (66 atoms): 47 s on 8 vCPUs (AMD EPYC)."]}